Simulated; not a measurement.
{"formula": "Ba3LaTc2O9", "space_group": "P6_3/mmc", "property": "electric field gradients and quadrupole couplings", "method": {"name": "r²SCAN", "program": "dft", "known_error": "In our tests on 74 crystals, none a known magnet or with a U, 83 quadrupole couplings lay typically 10% from the measured ones, but small ones can be far off, and in four salts with nearly degenerate d orbitals Fe's Mössbauer splittings were mostly 1.6 to 3 times too large."}, "notes": ["The gradients are for atoms at rest. Vzz is the tensor's principal value of largest size. A coupling is the size of eQVzz/h, for the isotope's tabulated quadrupole moment Q (Stone, IAEA, INDC(NDS)-0833, 2021). A site's number counts its element's sites in the structure's order.", "The gradients are those of the magnetic state, whose order, uneven filling of the orbitals or slight distortion can give a site a gradient or an asymmetry that the structure's symmetry forbids. Where it makes a site's atoms differ, the largest is given. An NQR line leaves out the hyperfine field of that order, which would split it.", "The remaining notes are on the crystal's structure and ground state.", "Without a U, r²SCAN can turn an insulating oxide or halide with moments into a metal.", "r²SCAN can give a metal moments that are too large, or that the real one lacks, and can choose the wrong order."], "caution": "Some of these results are doubtful; see the notes after them.", "values": {"sites": {"Ba1": {"Vzz_1e21_V_per_m2": 1.06, "asymmetry": 0.0, "isotope": "137Ba", "quadrupole_coupling_size_MHz": 6.05, "highest_NQR_line_MHz": 3.03}, "Ba2": {"Vzz_1e21_V_per_m2": 2.74, "asymmetry": 0.0, "isotope": "137Ba", "quadrupole_coupling_size_MHz": 15.6, "highest_NQR_line_MHz": 7.81}, "La": {"Vzz_1e21_V_per_m2": -9.26, "asymmetry": 0.0, "Vzz_axis": "along c", "isotope": "139La", "quadrupole_coupling_size_MHz": 46.1, "highest_NQR_line_MHz": 9.88}, "Tc": {"Vzz_1e21_V_per_m2": -2.41, "asymmetry": 0.0, "isotope": "99Tc", "quadrupole_coupling_size_MHz": 7.53, "highest_NQR_line_MHz": 1.25}, "O1": {"Vzz_1e21_V_per_m2": -3.17, "asymmetry": 0.3, "isotope": "17O", "quadrupole_coupling_size_MHz": 1.96, "highest_NQR_line_MHz": 0.579}, "O2": {"Vzz_1e21_V_per_m2": 2.6, "asymmetry": 0.73, "isotope": "17O", "quadrupole_coupling_size_MHz": 1.61, "highest_NQR_line_MHz": 0.444}}}, "structure": {"cell": {"a": 5.987, "c": 15.012}, "sites": [["Ba", "2b", 0, 0, 0.25], ["Ba", "4f", "1/3", "2/3", 0.1116], ["La", "2a", 0, 0, 0], ["Tc", "4f", "1/3", "2/3", 0.6675], ["O", "6h", 0.5072, 0.0144, 0.25], ["O", "12k", 0.178, 0.356, 0.5975]], "relaxed_in": "r²SCAN", "starting_structure": "a guess, made by putting other elements into another crystal's structure, and relaxing or resizing it with learned potentials"}, "ground_state": {"method": "r²SCAN", "program": "dft", "energy_above_hull_meV_per_atom": 18, "magnetic_order": "antiferromagnetic"}, "notes_on_the_results": {"notes": ["At Ba1, Ba2, Tc, O1 and O2, a coarser mesh of k-points may change the gradient by up to a quarter, or by 0.04 × 10²¹ V/m² where it is small.", "The remaining notes are on the crystal's structure and ground state.", "The Tc ions lie on a symmetry axis and, by a rough count from the net moment, may have their d level partly filled. Uniform strains that split it led to no clearly lower state, but no run started from a Jahn–Teller distortion that alternates from ion to ion. So r²SCAN could have missed a gap that needs such a distortion, or an order of the orbitals or charges.", "The ground state's Fermi level lies about 0.2 eV below a gap of about 1.0 eV, with 2 holes between them for every 30 atoms."]}, "run_times": {"this_property": ["r²SCAN single point with electric field gradients, 2 runs (30 atoms, spin-polarised): 40 s (147 k-points) and 1.9 min (324 k-points) on 16 vCPUs (Intel Xeon)."]}}